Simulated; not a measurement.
{"material": "amorphous Dy₀.₈Al₀.₂O₁.₅ on GaN", "family": "amorphous insulators on GaN and silicon carbide", "design": {"channel": "GaN", "host": "Dy", "guest": "Al", "share": 0.2, "nitrogen": 0}, "what": "one periodic stack of amorphous Dy₀.₈Al₀.₂O₁.₅ and GaN(0001), with two interfaces", "formula": "Al9Dy35Ga120H18N120O75", "method": "Quenched from the melt with the learned potential PET-MAD, and partly relaxed in r²SCAN (our DFT code) with the channel's inner planes held. The barriers use this stack's line-up, HSE06 edges for the channel, and dielectric-dependent PBE0 edges for the vibrating glass. The channel is two mirrored halves, whose backs are capped with hydrogen and face each other across a gap.", "check_against_measurements": {"summary": "Barriers for holes were compared with 18 photoemission values from three groups, mostly of simple oxides on GaN. A change of insulator within one group's values was 0.63 eV off, against 1.03 eV for predicting no change, but among the metal oxides alone it was hardly better than predicting no change. Barriers for electrons failed the same check (1.6 eV off, no better than no change), and oxynitrides, the interface's own dipole and the other properties are unchecked.", "properties": {"barrier for holes": {"bar": "missed, with an error in a change of 0.63 eV, where 0.5 was allowed and predicting no change gives 1.03", "least_change_taken_as_resolved": "0.65 eV"}}, "failed": {"barrier for electrons": "an error in a change of 1.63 eV, against a bar of 0.50 and 1.60 for predicting no change"}}, "known_limit": "Against 12 measured cases on GaN and SiC, ten of this method's conduction edges were within about 0.8 eV, as often high as low. MgO's was about 3 eV too low, and that of an oxide of Al and Ti 1.5 eV too high. So a change in the barrier for electrons between insulators was no better than predicting none. Where our DFT code holds a lanthanide's 4f shell in the core, it uses pslibrary's PAW files with an added f projector. That projector was set by agreement with VASP, so a repeat in VASP isn't wholly independent.", "caveats": ["The learned potential treated Dy as Y. DFT has Dy with its 4f shell in the core, so the edges leave out any 4f levels.", "By our own rule, a cell is partly crystallised if its cations' strongest Bragg peak is over half a perfect crystal's. Glassy ones have 0.15 to 0.4 of it, and some lie between.", "The hybrid's gaps of these glasses can miss those of real films by about 2 eV either way. Silica's is 9.9 eV against a measured 8.9 (Afanas'ev and Stesmans, 2000), and MgO's barriers on GaN are 2.3 eV for holes and 0.1 for electrons, against a measured 1.2 and 2.8 (Supardan and colleagues, 2019)."], "quench_ps": 13.8, "partly_crystallised": false, "strongest_bragg_peak_of_the_cations": 0.157, "barriers_ev": {"electrons": 0.929, "holes": 1.65}, "r2scan_gap_at_one_k_point_ev": 2.413, "largest_force_left_ev_angstrom": 0.11, "structure_from_learned_potential": {"lattice_angstrom": [[9.567, 5.524, 0.0], [-9.567, 5.524, 0.0], [0.0, 0.0, 47.86]], "sites_fractional": [["Ga", 0.9953, 0.4969, 0.5874], ["Ga", 0.1642, 0.8374, 0.5873], ["Ga", 0.9958, 0.0006, 0.5871], ["Ga", 0.1663, 0.3345, 0.5843], ["Ga", 0.3371, 0.6661, 0.5853], ["Ga", 0.3319, 0.17, 0.5877], ["Ga", 0.5073, 0.5068, 0.5868], ["Ga", 0.6679, 0.836, 0.5843], ["Ga", 0.4962, 0.9971, 0.5857], ["Ga", 0.6614, 0.3318, 0.5844], ["Ga", 0.8353, 0.6685, 0.585], ["Ga", 0.8274, 0.165, 0.5872], ["N", 0.1647, 0.6665, 0.5746], ["N", 0.3319, 0.0027, 0.5737], ["N", 0.1643, 0.1655, 0.5729], ["N", 0.3362, 0.5005, 0.5723], ["N", 0.4989, 0.8339, 0.5718], ["N", 0.4967, 0.3343, 0.5727], ["N", 0.6698, 0.6698, 0.5718], ["N", 0.8339, 0.0054, 0.5724], ["N", 0.6633, 0.165, 0.5724], ["N", 0.8317, 0.4981, 0.5727], ["N", 0.0005, 0.8362, 0.5725], ["N", 0.9955, 0.332, 0.5733], ["Ga", 0.1661, 0.6667, 0.5329], ["Ga", 0.3331, 0.0007, 0.5326], ["Ga", 0.1664, 0.1658, 0.5323], ["Ga", 0.3344, 0.5002, 0.5318], ["Ga", 0.4999, 0.8336, 0.5315], ["Ga", 0.4988, 0.3332, 0.5321], ["Ga", 0.6669, 0.6666, 0.5316], ["Ga", 0.8342, 0.0013, 0.532], ["Ga", 0.6666, 0.1661, 0.5319], ["Ga", 0.8335, 0.4998, 0.5319], ["Ga", 0.0004, 0.8342, 0.5321], ["Ga", 0.9988, 0.3329, 0.5323], ["N", 0.0, 0.5, 0.5186], ["N", 0.1667, 0.8333, 0.5186], ["N", 0.0, 0.0, 0.5186], ["N", 0.1667, 0.3333, 0.5186], ["N", 0.3333, 0.6667, 0.5186], ["N", 0.3333, 0.1667, 0.5186], ["N", 0.5, 0.5, 0.5186], ["N", 0.6667, 0.8333, 0.5186], ["N", 0.5, 0.0, 0.5186], ["N", 0.6667, 0.3333, 0.5186], ["N", 0.8333, 0.6667, 0.5186], ["N", 0.8333, 0.1667, 0.5186], ["Ga", 0.0, 0.5, 0.4777], ["Ga", 0.1667, 0.8333, 0.4777], ["Ga", 0.0, 0.0, 0.4777], ["Ga", 0.1667, 0.3333, 0.4777], ["Ga", 0.3333, 0.6667, 0.4777], ["Ga", 0.3333, 0.1667, 0.4777], ["Ga", 0.5, 0.5, 0.4777], ["Ga", 0.6667, 0.8333, 0.4777], ["Ga", 0.5, 0.0, 0.4777], ["Ga", 0.6667, 0.3333, 0.4777], ["Ga", 0.8333, 0.6667, 0.4777], ["Ga", 0.8333, 0.1667, 0.4777], ["N", 0.1667, 0.6667, 0.4643], ["N", 0.3333, 1.0, 0.4643], ["N", 0.1667, 0.1667, 0.4643], ["N", 0.3333, 0.5, 0.4643], ["N", 0.5, 0.8333, 0.4643], ["N", 0.5, 0.3333, 0.4643], ["N", 0.6667, 0.6667, 0.4643], ["N", 0.8333, 1.0, 0.4643], ["N", 0.6667, 0.1667, 0.4643], ["N", 0.8333, 0.5, 0.4643], ["N", 0.0, 0.8333, 0.4643], ["N", 1.0, 0.3333, 0.4643], ["Ga", 0.1667, 0.6667, 0.4234], ["Ga", 0.3333, 1.0, 0.4234], ["Ga", 0.1667, 0.1667, 0.4234], ["Ga", 0.3333, 0.5, 0.4234], ["Ga", 0.5, 0.8333, 0.4234], ["Ga", 0.5, 0.3333, 0.4234], ["Ga", 0.6667, 0.6667, 0.4234], ["Ga", 0.8333, 1.0, 0.4234], ["Ga", 0.6667, 0.1667, 0.4234], ["Ga", 0.8333, 0.5, 0.4234], ["Ga", 0.0, 0.8333, 0.4234], ["Ga", 1.0, 0.3333, 0.4234], ["N", 0.0, 0.5, 0.4101], ["N", 0.1667, 0.8333, 0.4101], ["N", 0.0, 0.0, 0.4101], ["N", 0.1667, 0.3333, 0.4101], ["N", 0.3333, 0.6667, 0.4101], ["N", 0.3333, 0.1667, 0.4101], ["N", 0.5, 0.5, 0.4101], ["N", 0.6667, 0.8333, 0.4101], ["N", 0.5, 0.0, 0.4101], ["N", 0.6667, 0.3333, 0.4101], ["N", 0.8333, 0.6667, 0.4101], ["N", 0.8333, 0.1667, 0.4101], ["Ga", 0.0, 0.5, 0.3692], ["Ga", 0.1667, 0.8333, 0.3692], ["Ga", 0.0, 0.0, 0.3692], ["Ga", 0.1667, 0.3333, 0.3692], ["Ga", 0.3333, 0.6667, 0.3692], ["Ga", 0.3333, 0.1667, 0.3692], ["Ga", 0.5, 0.5, 0.3692], ["Ga", 0.6667, 0.8333, 0.3692], ["Ga", 0.5, 0.0, 0.3692], ["Ga", 0.6667, 0.3333, 0.3692], ["Ga", 0.8333, 0.6667, 0.3692], ["Ga", 0.8333, 0.1667, 0.3692], ["N", 0.1667, 0.6667, 0.3558], ["N", 0.3333, 1.0, 0.3558], ["N", 0.1667, 0.1667, 0.3558], ["N", 0.3333, 0.5, 0.3558], ["N", 0.5, 0.8333, 0.3558], ["N", 0.5, 0.3333, 0.3558], ["N", 0.6667, 0.6667, 0.3558], ["N", 0.8333, 1.0, 0.3558], ["N", 0.6667, 0.1667, 0.3558], ["N", 0.8333, 0.5, 0.3558], ["N", 0.0, 0.8333, 0.3558], ["N", 1.0, 0.3333, 0.3558], ["H", 0.3333, 1.0, 0.3345], ["H", 0.1667, 0.1667, 0.3345], ["H", 0.3333, 0.5, 0.3345], ["H", 0.5, 0.8333, 0.3345], ["H", 0.6667, 0.6667, 0.3345], ["H", 0.6667, 0.1667, 0.3345], ["H", 0.8333, 0.5, 0.3345], ["H", 0.0, 0.8333, 0.3345], ["H", 1.0, 0.3333, 0.3345], ["Ga", 0.9977, 0.4979, 0.0009], ["Ga", 0.1671, 0.8318, 0.999], ["Ga", 0.0006, 0.0006, 0.0016], ["Ga", 0.1672, 0.3331, 0.0019], ["Ga", 0.3314, 0.6625, 0.0023], ["Ga", 0.3354, 0.166, 0.9979], ["Ga", 0.5003, 0.4977, 0.9982], ["Ga", 0.6614, 0.8305, 0.9989], ["Ga", 0.4981, 0.9971, 0.0011], ["Ga", 0.6644, 0.3301, 0.998], ["Ga", 0.8301, 0.6703, 0.0], ["Ga", 0.8299, 0.1616, 0.9998], ["N", 0.1641, 0.6649, 0.0139], ["N", 0.3311, 0.9992, 0.0128], ["N", 0.1694, 0.1664, 0.0139], ["N", 0.3351, 0.4977, 0.0137], ["N", 0.4987, 0.8317, 0.0143], ["N", 0.4995, 0.3318, 0.0123], ["N", 0.6627, 0.6651, 0.0132], ["N", 0.83, 0.9956, 0.0133], ["N", 0.6649, 0.1654, 0.0132], ["N", 0.8291, 0.4997, 0.0122], ["N", 0.0021, 0.8331, 0.0133], ["N", 0.9973, 0.3303, 0.0136], ["Ga", 0.1663, 0.6669, 0.0545], ["Ga", 0.3327, 0.0002, 0.0538], ["Ga", 0.1678, 0.1666, 0.0543], ["Ga", 0.3344, 0.4997, 0.0544], ["Ga", 0.5007, 0.8336, 0.0546], ["Ga", 0.4999, 0.3331, 0.0534], ["Ga", 0.6658, 0.6664, 0.0539], ["Ga", 0.8324, 0.9992, 0.0541], ["Ga", 0.6666, 0.167, 0.054], ["Ga", 0.8321, 0.4997, 0.0536], ["Ga", 0.0007, 0.8331, 0.0542], ["Ga", 0.9994, 0.3327, 0.0543], ["N", 0.0, 0.5, 0.0676], ["N", 0.1667, 0.8333, 0.0676], ["N", 0.0, 0.0, 0.0676], ["N", 0.1667, 0.3333, 0.0676], ["N", 0.3333, 0.6667, 0.0676], ["N", 0.3333, 0.1667, 0.0676], ["N", 0.5, 0.5, 0.0676], ["N", 0.6667, 0.8333, 0.0676], ["N", 0.5, 0.0, 0.0676], ["N", 0.6667, 0.3333, 0.0676], ["N", 0.8333, 0.6667, 0.0676], ["N", 0.8333, 0.1667, 0.0676], ["Ga", 0.0, 0.5, 0.1085], ["Ga", 0.1667, 0.8333, 0.1085], ["Ga", 0.0, 0.0, 0.1085], ["Ga", 0.1667, 0.3333, 0.1085], ["Ga", 0.3333, 0.6667, 0.1085], ["Ga", 0.3333, 0.1667, 0.1085], ["Ga", 0.5, 0.5, 0.1085], ["Ga", 0.6667, 0.8333, 0.1085], ["Ga", 0.5, 0.0, 0.1085], ["Ga", 0.6667, 0.3333, 0.1085], ["Ga", 0.8333, 0.6667, 0.1085], ["Ga", 0.8333, 0.1667, 0.1085], ["N", 0.1667, 0.6667, 0.1219], ["N", 0.3333, 1.0, 0.1219], ["N", 0.1667, 0.1667, 0.1219], ["N", 0.3333, 0.5, 0.1219], ["N", 0.5, 0.8333, 0.1219], ["N", 0.5, 0.3333, 0.1219], ["N", 0.6667, 0.6667, 0.1219], ["N", 0.8333, 1.0, 0.1219], ["N", 0.6667, 0.1667, 0.1219], ["N", 0.8333, 0.5, 0.1219], ["N", 0.0, 0.8333, 0.1219], ["N", 1.0, 0.3333, 0.1219], ["Ga", 0.1667, 0.6667, 0.1628], ["Ga", 0.3333, 1.0, 0.1628], ["Ga", 0.1667, 0.1667, 0.1628], ["Ga", 0.3333, 0.5, 0.1628], ["Ga", 0.5, 0.8333, 0.1628], ["Ga", 0.5, 0.3333, 0.1628], ["Ga", 0.6667, 0.6667, 0.1628], ["Ga", 0.8333, 1.0, 0.1628], ["Ga", 0.6667, 0.1667, 0.1628], ["Ga", 0.8333, 0.5, 0.1628], ["Ga", 0.0, 0.8333, 0.1628], ["Ga", 1.0, 0.3333, 0.1628], ["N", 0.0, 0.5, 0.1762], ["N", 0.1667, 0.8333, 0.1762], ["N", 0.0, 0.0, 0.1762], ["N", 0.1667, 0.3333, 0.1762], ["N", 0.3333, 0.6667, 0.1762], ["N", 0.3333, 0.1667, 0.1762], ["N", 0.5, 0.5, 0.1762], ["N", 0.6667, 0.8333, 0.1762], ["N", 0.5, 0.0, 0.1762], ["N", 0.6667, 0.3333, 0.1762], ["N", 0.8333, 0.6667, 0.1762], ["N", 0.8333, 0.1667, 0.1762], ["Ga", 0.0, 0.5, 0.2171], ["Ga", 0.1667, 0.8333, 0.2171], ["Ga", 0.0, 0.0, 0.2171], ["Ga", 0.1667, 0.3333, 0.2171], ["Ga", 0.3333, 0.6667, 0.2171], ["Ga", 0.3333, 0.1667, 0.2171], ["Ga", 0.5, 0.5, 0.2171], ["Ga", 0.6667, 0.8333, 0.2171], ["Ga", 0.5, 0.0, 0.2171], ["Ga", 0.6667, 0.3333, 0.2171], ["Ga", 0.8333, 0.6667, 0.2171], ["Ga", 0.8333, 0.1667, 0.2171], ["N", 0.1667, 0.6667, 0.2304], ["N", 0.3333, 1.0, 0.2304], ["N", 0.1667, 0.1667, 0.2304], ["N", 0.3333, 0.5, 0.2304], ["N", 0.5, 0.8333, 0.2304], ["N", 0.5, 0.3333, 0.2304], ["N", 0.6667, 0.6667, 0.2304], ["N", 0.8333, 1.0, 0.2304], ["N", 0.6667, 0.1667, 0.2304], ["N", 0.8333, 0.5, 0.2304], ["N", 0.0, 0.8333, 0.2304], ["N", 1.0, 0.3333, 0.2304], ["H", 0.3333, 1.0, 0.2517], ["H", 0.1667, 0.1667, 0.2517], ["H", 0.3333, 0.5, 0.2517], ["H", 0.5, 0.8333, 0.2517], ["H", 0.6667, 0.6667, 0.2517], ["H", 0.6667, 0.1667, 0.2517], ["H", 0.8333, 0.5, 0.2517], ["H", 0.0, 0.8333, 0.2517], ["H", 1.0, 0.3333, 0.2517], ["O", 0.5129, 0.0039, 0.6246], ["Dy", 0.4963, 0.8148, 0.8164], ["O", 0.6627, 0.2751, 0.7272], ["Dy", 0.3494, 0.3717, 0.6459], ["O", 0.9933, 0.4932, 0.9624], ["O", 0.0226, 0.3117, 0.8478], ["Dy", 0.7997, 0.7955, 0.6491], ["Dy", 0.975, 0.6505, 0.9388], ["O", 0.6589, 0.4721, 0.7806], ["Dy", 0.4701, 0.5282, 0.7816], ["Dy", 0.7975, 0.4878, 0.6488], ["O", 0.8445, 0.7088, 0.9622], ["Dy", 0.5578, 0.3863, 0.9276], ["Dy", 0.936, 0.7396, 0.7134], ["O", 0.1643, 0.3207, 0.9631], ["O", 0.1196, 0.2112, 0.6791], ["O", 0.5086, 0.5021, 0.9593], ["Dy", 0.9998, 0.3322, 0.9393], ["Dy", 0.2446, 0.7127, 0.8816], ["Dy", 0.5058, 0.1503, 0.8567], ["O", 0.3183, 0.1816, 0.6266], ["O", 0.0913, 0.4805, 0.7296], ["O", 0.8881, 0.8405, 0.847], ["Al", 0.7823, 0.8119, 0.8174], ["O", 0.6766, 0.7378, 0.9021], ["Dy", 0.5442, 0.6185, 0.8668], ["O", 0.3369, 0.6701, 0.9639], ["O", 0.3901, 0.1617, 0.7477], ["O", 0.6757, 0.845, 0.6219], ["Dy", 0.9217, 0.4121, 0.8782], ["O", 0.6507, 0.3129, 0.6233], ["Dy", 0.8647, 0.6872, 0.8808], ["O", 0.1451, 0.1721, 0.9142], ["Al", 0.0513, 0.5173, 0.6971], ["O", 0.7449, 0.9452, 0.8094], ["O", 0.4251, 0.3765, 0.69], ["O", 0.0204, 0.9308, 0.7381], ["O", 0.527, 0.5148, 0.6248], ["O", 0.981, 0.9866, 0.6252], ["O", 0.349, 0.6412, 0.7886], ["O", 0.1673, 0.3455, 0.6226], ["O", 0.9432, 0.6167, 0.7517], ["O", 0.3531, 0.648, 0.8496], ["O", 0.015, 0.026, 0.9631], ["Dy", 0.4855, 0.6552, 0.9351], ["Dy", 0.7918, 0.15, 0.8261], ["Al", 0.3039, 0.2079, 0.8223], ["O", 0.0468, 0.4447, 0.7878], ["Dy", 0.2052, 0.3255, 0.8823], ["O", 0.5957, 0.6808, 0.8186], ["Dy", 0.5829, 0.2485, 0.7719], ["O", 0.7369, 0.6791, 0.7393], ["Al", 0.7509, 0.2433, 0.7004], ["O", 0.2856, 0.1867, 0.86], ["O", 0.6656, 0.5274, 0.8573], ["O", 0.4155, 0.4727, 0.8991], ["O", 0.3844, 0.7976, 0.9156], ["O", 0.7361, 0.2984, 0.8478], ["O", 0.8599, 0.7319, 0.7974], ["O", 0.2803, 0.0076, 0.6887], ["Dy", 0.2261, 0.0305, 0.8991], ["Dy", 0.5881, 0.5996, 0.7057], ["O", 0.5655, 0.0078, 0.8397], ["O", 0.1758, 0.0548, 0.8061], ["Dy", 0.2309, 0.3876, 0.7139], ["O", 0.8856, 0.3964, 0.6832], ["O", 0.4791, 0.167, 0.9037], ["O", 0.2402, 0.8315, 0.7352], ["O", 0.7704, 0.5113, 0.912], ["Al", 0.339, 0.8187, 0.9501], ["O", 0.7538, 0.2145, 0.7858], ["Dy", 0.8433, 0.8714, 0.937], ["O", 0.6429, 0.3053, 0.9595], ["Dy", 0.198, 0.9809, 0.7633], ["O", 0.8461, 0.6614, 0.6231], ["O", 0.0869, 0.2306, 0.7418], ["O", 0.4793, 0.9753, 0.9625], ["Dy", 0.1818, 0.6731, 0.6445], ["O", 0.9574, 0.6086, 0.8439], ["O", 0.7643, 0.6058, 0.6814], ["Al", 0.2566, 0.844, 0.6994], ["O", 0.6525, 0.8229, 0.9602], ["O", 0.8058, 0.1751, 0.6271], ["O", 0.0817, 0.6871, 0.6886], ["O", 0.0065, 0.8574, 0.911], ["O", 0.1821, 0.8145, 0.9594], ["Dy", 0.642, 0.1391, 0.9358], ["O", 0.3482, 0.7979, 0.6771], ["Dy", 0.7565, 0.4811, 0.8245], ["Dy", 0.9729, 0.0602, 0.7112], ["O", 0.3139, 0.3694, 0.8114], ["O", 0.4172, 0.5191, 0.7383], ["O", 0.8195, 0.1591, 0.9614], ["O", 0.6294, 0.7715, 0.6794], ["O", 0.0372, 0.6338, 0.8963], ["Dy", 0.4546, 0.2008, 0.7041], ["O", 0.3526, 0.6765, 0.6238], ["O", 0.32, 0.1706, 0.9588], ["O", 0.9653, 0.9013, 0.681], ["O", 0.4747, 0.2287, 0.8154], ["O", 0.2457, 0.9047, 0.8647], ["Dy", 0.9369, 0.2936, 0.7551], ["O", 0.1918, 0.8161, 0.7933], ["O", 0.9881, 0.4886, 0.6273], ["O", 0.8392, 0.1613, 0.7128], ["O", 0.1672, 0.8457, 0.6262], ["O", 0.8246, 0.2467, 0.9079], ["O", 0.1238, 0.4491, 0.9002], ["Al", 0.8067, 0.6298, 0.7669], ["Dy", 0.1587, 0.6511, 0.7647], ["Dy", 0.1519, 0.0075, 0.6512], ["O", 0.6227, 0.1768, 0.6738], ["Dy", 0.1871, 0.4681, 0.8194], ["O", 0.1626, 0.4852, 0.6757], ["Dy", 0.084, 0.8442, 0.8278], ["Al", 0.643, 0.1627, 0.6372], ["Dy", 0.5193, 0.8331, 0.6501], ["Dy", 0.006, 0.294, 0.651], ["Al", 0.1684, 0.1734, 0.9511]]}, "structure_after_r2scan": {"lattice_angstrom": [[9.567, 5.524, 0.0], [-9.567, 5.524, 0.0], [0.0, 0.0, 47.86]], "sites_fractional": [["Ga", 0.9976, 0.496, 0.5875], ["Ga", 0.1658, 0.8361, 0.5874], ["Ga", 0.9972, 0.9992, 0.5873], ["Ga", 0.1682, 0.3339, 0.5846], ["Ga", 0.3397, 0.6664, 0.5854], ["Ga", 0.3331, 0.169, 0.5877], ["Ga", 0.5083, 0.5061, 0.5871], ["Ga", 0.6698, 0.8355, 0.5846], ["Ga", 0.4983, 0.997, 0.5856], ["Ga", 0.6629, 0.3315, 0.5846], ["Ga", 0.8367, 0.6671, 0.5851], ["Ga", 0.8297, 0.1647, 0.5871], ["N", 0.1667, 0.6658, 0.5748], ["N", 0.3333, 0.0019, 0.5738], ["N", 0.1657, 0.1648, 0.5731], ["N", 0.3376, 0.5002, 0.5725], ["N", 0.5013, 0.8341, 0.5719], ["N", 0.4982, 0.3337, 0.5729], ["N", 0.6713, 0.669, 0.572], ["N", 0.8357, 0.0047, 0.5726], ["N", 0.6654, 0.1652, 0.5726], ["N", 0.8335, 0.4972, 0.5729], ["N", 0.002, 0.8351, 0.5726], ["N", 0.9976, 0.3315, 0.5734], ["Ga", 0.1664, 0.6667, 0.5329], ["Ga", 0.3332, 0.0006, 0.5326], ["Ga", 0.1664, 0.1657, 0.5324], ["Ga", 0.3345, 0.5002, 0.532], ["Ga", 0.5003, 0.8337, 0.5316], ["Ga", 0.499, 0.3333, 0.5322], ["Ga", 0.667, 0.6666, 0.5317], ["Ga", 0.8344, 0.0013, 0.5321], ["Ga", 0.6668, 0.1662, 0.5319], ["Ga", 0.8337, 0.4997, 0.532], ["Ga", 0.0005, 0.8341, 0.5322], ["Ga", 0.9991, 0.3329, 0.5323], ["N", 0.0, 0.5, 0.5186], ["N", 0.1667, 0.8333, 0.5186], ["N", 0.0, 0.0, 0.5186], ["N", 0.1667, 0.3333, 0.5186], ["N", 0.3333, 0.6667, 0.5186], ["N", 0.3333, 0.1667, 0.5186], ["N", 0.5, 0.5, 0.5186], ["N", 0.6667, 0.8333, 0.5186], ["N", 0.5, 0.0, 0.5186], ["N", 0.6667, 0.3333, 0.5186], ["N", 0.8333, 0.6667, 0.5186], ["N", 0.8333, 0.1667, 0.5186], ["Ga", 0.0, 0.5, 0.4777], ["Ga", 0.1667, 0.8333, 0.4777], ["Ga", 0.0, 0.0, 0.4777], ["Ga", 0.1667, 0.3333, 0.4777], ["Ga", 0.3333, 0.6667, 0.4777], ["Ga", 0.3333, 0.1667, 0.4777], ["Ga", 0.5, 0.5, 0.4777], ["Ga", 0.6667, 0.8333, 0.4777], ["Ga", 0.5, 0.0, 0.4777], ["Ga", 0.6667, 0.3333, 0.4777], ["Ga", 0.8333, 0.6667, 0.4777], ["Ga", 0.8333, 0.1667, 0.4777], ["N", 0.1667, 0.6667, 0.4643], ["N", 0.3333, 1.0, 0.4643], ["N", 0.1667, 0.1667, 0.4643], ["N", 0.3333, 0.5, 0.4643], ["N", 0.5, 0.8333, 0.4643], ["N", 0.5, 0.3333, 0.4643], ["N", 0.6667, 0.6667, 0.4643], ["N", 0.8333, 1.0, 0.4643], ["N", 0.6667, 0.1667, 0.4643], ["N", 0.8333, 0.5, 0.4643], ["N", 0.0, 0.8333, 0.4643], ["N", 1.0, 0.3333, 0.4643], ["Ga", 0.1667, 0.6667, 0.4234], ["Ga", 0.3333, 1.0, 0.4234], ["Ga", 0.1667, 0.1667, 0.4234], ["Ga", 0.3333, 0.5, 0.4234], ["Ga", 0.5, 0.8333, 0.4234], ["Ga", 0.5, 0.3333, 0.4234], ["Ga", 0.6667, 0.6667, 0.4234], ["Ga", 0.8333, 1.0, 0.4234], ["Ga", 0.6667, 0.1667, 0.4234], ["Ga", 0.8333, 0.5, 0.4234], ["Ga", 0.0, 0.8333, 0.4234], ["Ga", 1.0, 0.3333, 0.4234], ["N", 0.0, 0.5, 0.4101], ["N", 0.1667, 0.8333, 0.4101], ["N", 0.0, 0.0, 0.4101], ["N", 0.1667, 0.3333, 0.4101], ["N", 0.3333, 0.6667, 0.4101], ["N", 0.3333, 0.1667, 0.4101], ["N", 0.5, 0.5, 0.4101], ["N", 0.6667, 0.8333, 0.4101], ["N", 0.5, 0.0, 0.4101], ["N", 0.6667, 0.3333, 0.4101], ["N", 0.8333, 0.6667, 0.4101], ["N", 0.8333, 0.1667, 0.4101], ["Ga", 0.0, 0.5, 0.3692], ["Ga", 0.1667, 0.8333, 0.3692], ["Ga", 0.0, 0.0, 0.3692], ["Ga", 0.1667, 0.3333, 0.3692], ["Ga", 0.3333, 0.6667, 0.3692], ["Ga", 0.3333, 0.1667, 0.3692], ["Ga", 0.5, 0.5, 0.3692], ["Ga", 0.6667, 0.8333, 0.3692], ["Ga", 0.5, 0.0, 0.3692], ["Ga", 0.6667, 0.3333, 0.3692], ["Ga", 0.8333, 0.6667, 0.3692], ["Ga", 0.8333, 0.1667, 0.3692], ["N", 0.1667, 0.6667, 0.3558], ["N", 0.3333, 1.0, 0.3558], ["N", 0.1667, 0.1667, 0.3558], ["N", 0.3333, 0.5, 0.3558], ["N", 0.5, 0.8333, 0.3558], ["N", 0.5, 0.3333, 0.3558], ["N", 0.6667, 0.6667, 0.3558], ["N", 0.8333, 1.0, 0.3558], ["N", 0.6667, 0.1667, 0.3558], ["N", 0.8333, 0.5, 0.3558], ["N", 0.0, 0.8333, 0.3558], ["N", 1.0, 0.3333, 0.3558], ["H", 0.3333, 1.0, 0.3345], ["H", 0.1667, 0.1667, 0.3345], ["H", 0.3333, 0.5, 0.3345], ["H", 0.5, 0.8333, 0.3345], ["H", 0.6667, 0.6667, 0.3345], ["H", 0.6667, 0.1667, 0.3345], ["H", 0.8333, 0.5, 0.3345], ["H", 0.0, 0.8333, 0.3345], ["H", 1.0, 0.3333, 0.3345], ["Ga", 0.9987, 0.4996, 0.0013], ["Ga", 0.1675, 0.8336, 0.9997], ["Ga", 0.0011, 0.0016, 0.001], ["Ga", 0.1672, 0.3338, 0.0012], ["Ga", 0.332, 0.6643, 0.0022], ["Ga", 0.3358, 0.1679, 0.9981], ["Ga", 0.5007, 0.4995, 0.9986], ["Ga", 0.6622, 0.8316, 0.999], ["Ga", 0.4988, 0.9985, 0.0011], ["Ga", 0.665, 0.3314, 0.9982], ["Ga", 0.831, 0.6729, 0.001], ["Ga", 0.8313, 0.1635, 0.9992], ["N", 0.1652, 0.6665, 0.0141], ["N", 0.3324, 0.0013, 0.0129], ["N", 0.1696, 0.1678, 0.0136], ["N", 0.3345, 0.4986, 0.0135], ["N", 0.4994, 0.8331, 0.0143], ["N", 0.5004, 0.3333, 0.0124], ["N", 0.6626, 0.6665, 0.0136], ["N", 0.8311, 0.9974, 0.013], ["N", 0.6662, 0.1666, 0.013], ["N", 0.8299, 0.5013, 0.0124], ["N", 0.0037, 0.836, 0.0137], ["N", 0.9982, 0.3315, 0.0134], ["Ga", 0.1664, 0.667, 0.0546], ["Ga", 0.3329, 0.0006, 0.0539], ["Ga", 0.1677, 0.1668, 0.0542], ["Ga", 0.3341, 0.4996, 0.0543], ["Ga", 0.5008, 0.8337, 0.0545], ["Ga", 0.5, 0.3333, 0.0534], ["Ga", 0.6655, 0.6666, 0.0541], ["Ga", 0.8326, 0.9995, 0.0539], ["Ga", 0.6668, 0.1671, 0.0539], ["Ga", 0.832, 0.4998, 0.0537], ["Ga", 0.0011, 0.8339, 0.0543], ["Ga", 0.9996, 0.3326, 0.0542], ["N", 0.0, 0.5, 0.0676], ["N", 0.1667, 0.8333, 0.0676], ["N", 0.0, 0.0, 0.0676], ["N", 0.1667, 0.3333, 0.0676], ["N", 0.3333, 0.6667, 0.0676], ["N", 0.3333, 0.1667, 0.0676], ["N", 0.5, 0.5, 0.0676], ["N", 0.6667, 0.8333, 0.0676], ["N", 0.5, 0.0, 0.0676], ["N", 0.6667, 0.3333, 0.0676], ["N", 0.8333, 0.6667, 0.0676], ["N", 0.8333, 0.1667, 0.0676], ["Ga", 0.0, 0.5, 0.1085], ["Ga", 0.1667, 0.8333, 0.1085], ["Ga", 0.0, 0.0, 0.1085], ["Ga", 0.1667, 0.3333, 0.1085], ["Ga", 0.3333, 0.6667, 0.1085], ["Ga", 0.3333, 0.1667, 0.1085], ["Ga", 0.5, 0.5, 0.1085], ["Ga", 0.6667, 0.8333, 0.1085], ["Ga", 0.5, 0.0, 0.1085], ["Ga", 0.6667, 0.3333, 0.1085], ["Ga", 0.8333, 0.6667, 0.1085], ["Ga", 0.8333, 0.1667, 0.1085], ["N", 0.1667, 0.6667, 0.1219], ["N", 0.3333, 1.0, 0.1219], ["N", 0.1667, 0.1667, 0.1219], ["N", 0.3333, 0.5, 0.1219], ["N", 0.5, 0.8333, 0.1219], ["N", 0.5, 0.3333, 0.1219], ["N", 0.6667, 0.6667, 0.1219], ["N", 0.8333, 1.0, 0.1219], ["N", 0.6667, 0.1667, 0.1219], ["N", 0.8333, 0.5, 0.1219], ["N", 0.0, 0.8333, 0.1219], ["N", 1.0, 0.3333, 0.1219], ["Ga", 0.1667, 0.6667, 0.1628], ["Ga", 0.3333, 1.0, 0.1628], ["Ga", 0.1667, 0.1667, 0.1628], ["Ga", 0.3333, 0.5, 0.1628], ["Ga", 0.5, 0.8333, 0.1628], ["Ga", 0.5, 0.3333, 0.1628], ["Ga", 0.6667, 0.6667, 0.1628], ["Ga", 0.8333, 1.0, 0.1628], ["Ga", 0.6667, 0.1667, 0.1628], ["Ga", 0.8333, 0.5, 0.1628], ["Ga", 0.0, 0.8333, 0.1628], ["Ga", 1.0, 0.3333, 0.1628], ["N", 0.0, 0.5, 0.1762], ["N", 0.1667, 0.8333, 0.1762], ["N", 0.0, 0.0, 0.1762], ["N", 0.1667, 0.3333, 0.1762], ["N", 0.3333, 0.6667, 0.1762], ["N", 0.3333, 0.1667, 0.1762], ["N", 0.5, 0.5, 0.1762], ["N", 0.6667, 0.8333, 0.1762], ["N", 0.5, 0.0, 0.1762], ["N", 0.6667, 0.3333, 0.1762], ["N", 0.8333, 0.6667, 0.1762], ["N", 0.8333, 0.1667, 0.1762], ["Ga", 0.0, 0.5, 0.2171], ["Ga", 0.1667, 0.8333, 0.2171], ["Ga", 0.0, 0.0, 0.2171], ["Ga", 0.1667, 0.3333, 0.2171], ["Ga", 0.3333, 0.6667, 0.2171], ["Ga", 0.3333, 0.1667, 0.2171], ["Ga", 0.5, 0.5, 0.2171], ["Ga", 0.6667, 0.8333, 0.2171], ["Ga", 0.5, 0.0, 0.2171], ["Ga", 0.6667, 0.3333, 0.2171], ["Ga", 0.8333, 0.6667, 0.2171], ["Ga", 0.8333, 0.1667, 0.2171], ["N", 0.1667, 0.6667, 0.2304], ["N", 0.3333, 1.0, 0.2304], ["N", 0.1667, 0.1667, 0.2304], ["N", 0.3333, 0.5, 0.2304], ["N", 0.5, 0.8333, 0.2304], ["N", 0.5, 0.3333, 0.2304], ["N", 0.6667, 0.6667, 0.2304], ["N", 0.8333, 1.0, 0.2304], ["N", 0.6667, 0.1667, 0.2304], ["N", 0.8333, 0.5, 0.2304], ["N", 0.0, 0.8333, 0.2304], ["N", 1.0, 0.3333, 0.2304], ["H", 0.3333, 1.0, 0.2517], ["H", 0.1667, 0.1667, 0.2517], ["H", 0.3333, 0.5, 0.2517], ["H", 0.5, 0.8333, 0.2517], ["H", 0.6667, 0.6667, 0.2517], ["H", 0.6667, 0.1667, 0.2517], ["H", 0.8333, 0.5, 0.2517], ["H", 0.0, 0.8333, 0.2517], ["H", 1.0, 0.3333, 0.2517], ["O", 0.5166, 0.004, 0.6245], ["Dy", 0.4997, 0.8085, 0.8179], ["O", 0.6673, 0.2717, 0.7269], ["Dy", 0.3513, 0.3675, 0.6463], ["O", 0.9941, 0.4958, 0.9627], ["O", 0.0277, 0.304, 0.8469], ["Dy", 0.8008, 0.7903, 0.649], ["Dy", 0.9694, 0.6519, 0.9401], ["O", 0.6643, 0.4705, 0.78], ["Dy", 0.4733, 0.5221, 0.7823], ["Dy", 0.8053, 0.4856, 0.6488], ["O", 0.8475, 0.7189, 0.9638], ["Dy", 0.5502, 0.3854, 0.9288], ["Dy", 0.9393, 0.7355, 0.7128], ["O", 0.1612, 0.3198, 0.9622], ["O", 0.1239, 0.2069, 0.6794], ["O", 0.5059, 0.505, 0.9599], ["Dy", 0.0023, 0.3411, 0.9386], ["Dy", 0.2351, 0.6979, 0.8824], ["Dy", 0.5215, 0.1624, 0.8566], ["O", 0.3198, 0.179, 0.6267], ["O", 0.098, 0.4774, 0.7297], ["O", 0.8882, 0.8304, 0.8474], ["Al", 0.7838, 0.8045, 0.818], ["O", 0.6677, 0.7517, 0.9022], ["Dy", 0.5518, 0.6182, 0.8682], ["O", 0.3376, 0.6741, 0.9639], ["O", 0.3965, 0.157, 0.7477], ["O", 0.6792, 0.8437, 0.6221], ["Dy", 0.933, 0.403, 0.8753], ["O", 0.6555, 0.3132, 0.6237], ["Dy", 0.8749, 0.6808, 0.8813], ["O", 0.1541, 0.1685, 0.9132], ["Al", 0.0577, 0.514, 0.6972], ["O", 0.7439, 0.9362, 0.8105], ["O", 0.4281, 0.3717, 0.6905], ["O", 0.0284, 0.9279, 0.7376], ["O", 0.5263, 0.5125, 0.625], ["O", 0.9831, 0.9827, 0.6255], ["O", 0.3552, 0.6386, 0.7894], ["O", 0.1704, 0.3431, 0.6229], ["O", 0.9504, 0.6156, 0.7518], ["O", 0.3579, 0.6459, 0.8504], ["O", 0.015, 0.0275, 0.9624], ["Dy", 0.4868, 0.6588, 0.9353], ["Dy", 0.7935, 0.1448, 0.8245], ["Al", 0.3112, 0.2045, 0.822], ["O", 0.0542, 0.4398, 0.7875], ["Dy", 0.2145, 0.3207, 0.8814], ["O", 0.5983, 0.672, 0.8194], ["Dy", 0.5901, 0.2475, 0.7714], ["O", 0.7439, 0.6776, 0.7388], ["Al", 0.756, 0.2396, 0.7002], ["O", 0.2964, 0.1809, 0.8596], ["O", 0.6709, 0.5207, 0.8587], ["O", 0.4203, 0.4693, 0.8995], ["O", 0.3712, 0.8002, 0.9155], ["O", 0.7447, 0.2991, 0.8459], ["O", 0.8623, 0.7266, 0.7976], ["O", 0.2829, 0.0025, 0.6891], ["Dy", 0.2329, 0.0244, 0.8988], ["Dy", 0.5916, 0.5961, 0.7057], ["O", 0.569, 0.0116, 0.8385], ["O", 0.1842, 0.051, 0.806], ["Dy", 0.2366, 0.3839, 0.7138], ["O", 0.8917, 0.3933, 0.6834], ["O", 0.4814, 0.1635, 0.9036], ["O", 0.2517, 0.8296, 0.7357], ["O", 0.7586, 0.5387, 0.9162], ["Al", 0.3364, 0.8217, 0.9504], ["O", 0.7582, 0.2075, 0.7843], ["Dy", 0.8422, 0.8695, 0.9365], ["O", 0.6436, 0.3063, 0.9596], ["Dy", 0.2042, 0.9752, 0.7631], ["O", 0.8477, 0.6572, 0.6232], ["O", 0.0922, 0.2264, 0.7416], ["O", 0.4801, 0.9773, 0.9625], ["Dy", 0.1869, 0.6704, 0.6448], ["O", 0.9631, 0.6012, 0.8442], ["O", 0.7667, 0.601, 0.6815], ["Al", 0.2616, 0.8402, 0.6998], ["O", 0.6529, 0.8239, 0.9604], ["O", 0.8103, 0.175, 0.6272], ["O", 0.087, 0.6835, 0.6892], ["O", 0.0082, 0.8511, 0.9116], ["O", 0.1803, 0.8166, 0.9603], ["Dy", 0.6429, 0.142, 0.9357], ["O", 0.3519, 0.7927, 0.6776], ["Dy", 0.7604, 0.4835, 0.8243], ["Dy", 0.9773, 0.056, 0.711], ["O", 0.3163, 0.3647, 0.8121], ["O", 0.422, 0.5134, 0.739], ["O", 0.8237, 0.1657, 0.9607], ["O", 0.6324, 0.7682, 0.6795], ["O", 0.0232, 0.6094, 0.8984], ["Dy", 0.4589, 0.1963, 0.704], ["O", 0.3589, 0.6793, 0.6239], ["O", 0.3229, 0.177, 0.9591], ["O", 0.9679, 0.8969, 0.6808], ["O", 0.4844, 0.2343, 0.815], ["O", 0.2243, 0.882, 0.8657], ["Dy", 0.9435, 0.2904, 0.7545], ["O", 0.1935, 0.8097, 0.7935], ["O", 0.9934, 0.4864, 0.6275], ["O", 0.8445, 0.1579, 0.7127], ["O", 0.1693, 0.8415, 0.6264], ["O", 0.8259, 0.2555, 0.9073], ["O", 0.1332, 0.4471, 0.8983], ["Al", 0.8123, 0.6277, 0.7665], ["Dy", 0.1656, 0.6477, 0.7648], ["Dy", 0.1546, 0.0027, 0.6512], ["O", 0.6274, 0.1713, 0.6738], ["Dy", 0.1932, 0.4667, 0.8197], ["O", 0.1684, 0.4814, 0.6759], ["Dy", 0.0863, 0.8406, 0.8278], ["Al", 0.6475, 0.162, 0.6371], ["Dy", 0.5246, 0.8353, 0.6504], ["Dy", 0.0099, 0.291, 0.6514], ["Al", 0.1688, 0.1734, 0.9503]]}, "definitions": "The barrier for holes is the channel's valence edge less the insulator's, and that for electrons is the insulator's conduction edge less the channel's. By our own rule, the glass's valence edge passes over one filled level for every 20 anions, which in oxides usually puts it 0.2 to 0.7 eV under the highest, and with nitrogen can put it further. Its conduction edge passes over up to as many empty levels that are spread over fewer than ten atoms.", "run_times": ["r²SCAN and HSE06 on the channel's crystal in our DFT code (4 atoms): 11 s on 16 vCPUs (Intel Xeon).", "melt, quench and vibrations of the glass with PET-MAD, 6 runs (100 atoms): 2,158 to 2,478 s each on 4 vCPUs (AMD EPYC).", "r²SCAN relaxation of the glass in our DFT code, 6 runs (100 atoms): 211 to 619 s each on 16 vCPUs (AMD EPYC).", "levels of the glass in our DFT code, once with HSE06 and twice with dielectric-dependent PBE0, 6 runs (100 atoms): 226 to 355 s each on 16 vCPUs (AMD EPYC, Intel Xeon).", "melt and quench of the insulator on the channel with PET-MAD, 10 runs (287 atoms): 733 to 1,609 s each on 16 vCPUs (AMD EPYC, Intel Xeon).", "r²SCAN relaxation of the stack in our DFT code, 10 runs (377 atoms): 298 to 731 s each on 16 vCPUs (AMD EPYC, Intel Xeon)."]}